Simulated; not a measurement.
{"formula": "HgGeS", "space_group": "Pmmn", "property": "surface energy and work function", "of": {"face": "(0 1 2)", "termination": "S, with Hg at 0.40 Å beneath it as cut"}, "method": {"name": "r²SCAN+rVV10 on a slab", "program": "dft", "known_error": "In our r²SCAN tests, work functions were 0.2 eV too low on average and up to 0.7 (37 faces of 16 crystals), and five elements' mean surface energies within 21% of measurement; compounds' are untested."}, "notes": ["The surface stress is rough: in our test on one face of a metal, it went from 0.8 to 1.9 N/m with the mesh and the thickness.", "The cut breaks 8.7 Hg–Ge (3.15 Å), 4.3 Ge–S (2.68 Å) and 4.3 Hg–Hg (3.27 Å) bonds per nm², for the two new faces together.", "The slab is bare and stoichiometric. A learned potential (PET-OMat) chose its cut and starting positions, from which r²SCAN+rVV10 relaxed it, with its middle held. A reconstruction may have been missed, and no other thickness was tried.", "The values leave out spin–orbit coupling."], "caution": "Some of these results are doubtful; see the notes after them.", "structure": {"origin_choice": 2, "cell": {"a": 3.516, "b": 5.369, "c": 7.551}, "sites": [["Hg", "2a", 0.25, 0.25, 0.0412], ["Ge", "2b", 0.25, 0.75, 0.6125], ["S", "2a", 0.25, 0.25, 0.6069]], "relaxed_in": "r²SCAN+rVV10", "starting_structure": "a calculated one from the Alexandria database", "slab": {"atoms": 30, "thickness_A": 15.4, "surface_cell": {"a": 3.52, "b": 13.13, "gamma": 90.0}}}, "values": {"surface_energy_J_per_m2": 0.32, "work_function_eV": 4.4, "tensile_surface_stress_averaged_over_directions_N_per_m": 0.4, "outer_atoms_move_out_from_slab_middle_A": {"S": 0.25}}, "ground_state": {"method": "r²SCAN+rVV10", "program": "dft", "energy_above_hull_meV_per_atom": 83, "magnetic_order": "none"}, "notes_on_the_results": {"notes": ["Relaxed in a learned potential, the crystal itself gains a little by distorting, which may have lowered this surface energy by up to 0.02 J/m².", "The slab has a gap of 0.14 eV, at whose middle the Fermi level is taken.", "The atoms of so soft a crystal can stay where the learned potential left them, with forces under the limit, so the outer atoms' moves are unsure.", "Another cut of this face gives 0.3 J/m².", "The remaining notes are on the crystal's structure and ground state.", "The crystal's relaxation began in space group P2_1/m with 6 atoms in the primitive cell, and ended within 0.03 Å of the higher symmetry of space group Pmmn."]}, "run_times": {"this_property": ["The learned potential PET-OMat, first guess at the structure, which DFT may not use (6 atoms): 8 s on 4 vCPUs (Intel Xeon).", "The learned potential PET-OMat, screening and relaxations of candidate slabs, 3 runs (at most 112 atoms): from 46 s (1 face) to 3.1 min (12 faces) on 16 vCPUs, summing to 5.0 min.", "r²SCAN+rVV10 relaxation in a fixed cell (12 atoms, 77 k-points, cell with vacuum, 4 steps): 48 s on 4 vCPUs (Intel Xeon 6975P-C).", "r²SCAN+rVV10 relaxation in a fixed cell, 2 runs (cell with vacuum): 32 s (30 atoms, 33 k-points, 6 steps) and 2.8 min (24 atoms, 44 k-points, 11 steps) on 16 vCPUs (AMD EPYC).", "r²SCAN+rVV10 single point, 3 runs: from 24 s (6 atoms, 1,584 k-points) to 2.5 min (12 atoms, 176 k-points, cell with vacuum) on 4 vCPUs, summing to 3.4 min.", "r²SCAN+rVV10 single point, 4 runs: from 16 s (6 atoms, 1,856 k-points) to 70 s (12 atoms, 864 k-points) on 16 vCPUs, summing to 3.3 min.", "r²SCAN+rVV10 single point with band energies (12 atoms, 176 k-points, bands at 37 k-points, cell with vacuum): 95 s on 4 vCPUs (Intel Xeon 6975P-C).", "r²SCAN+rVV10 relaxation in a fixed cell, 3 runs (cell with vacuum): from 41 s (12 atoms, 77 k-points, 12 steps) to 4.7 min (30 atoms, 33 k-points, 7 steps) on 16 vCPUs (Intel Xeon), summing to 6.3 min.", "r²SCAN+rVV10 single point, 3 runs (cell with vacuum): from 24 s (12 atoms, 176 k-points) to 84 s (30 atoms, 64 k-points) on 16 vCPUs (Intel Xeon), summing to 2.9 min.", "r²SCAN+rVV10 single point with band energies, 3 runs (30 atoms, bands at 23 k-points, cell with vacuum): from 81 s (64 k-points) to 2.1 min (80 k-points) on 16 vCPUs (Intel Xeon), summing to 5.0 min.", "Together these used 7.2 vCPU-hours.", "These runs were for 6 cuts of its faces together."]}}